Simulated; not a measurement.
{"formula": "BaLa2Sc2O7", "space_group": "P4_2/mnm", "property": "point defect", "of": {"defect": "interstitial H"}, "method": {"name": "r²SCAN supercell at one k-point, searched from several starting structures in PBEsol, relaxed in VASP, given its energies by single points in our DFT code, corrected for its size, and set against HSE06's band edges", "program": "VASP 6.6.1 for the supercells' structures, with our DFT code for their energies, our DFT code for the band edges and the permittivity, and pydefect 0.10.1 for the correction", "known_error": "Hydrogen's levels were 0.07 eV from measured ones on average in eight semiconductors, though in wide gaps it came out deep where a shallow state is also seen; formation energies were 0.5 eV off for Schottky and Frenkel pairs, nearly all in halides, and a like calculation of neutral oxygen vacancies was 0.8 eV off. All those tests but the oxygen vacancies' had VASP's energies for the supercells, and not our DFT code's. The cells weren't relaxed again in our DFT code, which would usually change the energies only slightly."}, "notes": ["Charges from +1 to −1 were calculated, in a supercell of 192 atoms whose images lie 11.6 Å apart. There, at one mean-value k-point, away from Γ, VASP relaxed eleven defect structures with PBEsol, and then, with r²SCAN, the best at each charge that the defect held. A relaxation stops, often at its first step in the second functional, once it is predicted to gain under 4 meV more in the first or 8 meV in the second, and that gain is counted. One that runs out of steps may have up to 50 meV left. The size correction (after Kumagai and Oba) uses a static permittivity of 25.", "Only its likeliest places were calculated, so a lower one may have been missed. Only the nearest neighbours are listed, so longer bonds may be left out. HSE06 often makes so wide a gap too narrow, by a few tenths of an eV or, in the widest, by over 2 eV, so levels may lie further from one edge or both than is given, and one just inside the true gap may be missed. The edges' error also passes into the formation energies of charged states, and of those with a shallow or localised carrier.", "The remaining notes are on the crystal's structure and ground state.", "The gap in r²SCAN is typically 20 to 30% too narrow, by our tests."], "caution": "Some of these results are doubtful; see the notes after them.", "structure": {"cell": {"a": 5.824, "c": 20.663}, "sites": [["Ba", "4f", 0.2418, 0.2418, 0], ["La", "8j", 0.23, 0.23, 0.1836], ["Sc", "8j", 0.2443, 0.2443, 0.4007], ["O", "4e", 0, 0, 0.0942], ["O", "4e", 0, 0, 0.376], ["O", "4g", 0.2813, 0.7187, 0], ["O", "8h", 0, 0.5, 0.11], ["O", "8j", 0.305, 0.305, 0.2921]], "relaxed_in": "r²SCAN", "starting_structure": "a calculated one from the Materials Project"}, "values": {"host_band_gap_eV": 5.33, "stable_charges": [1, -1], "transition_levels": [{"charges": "+1/-1", "above_valence_band_eV": 3.16, "below_conduction_band_eV": 2.17}], "formation_energy_with_fermi_level_at_valence_band_top_eV": {"+1": -1.85, "-1": 4.47}, "formation_energy_with_fermi_level_in_mid_gap_eV": 0.82, "growth_for_these_energies": {"favours_the_defect": "most", "chemical_potentials_from_elements_at_0_K_eV": {"H": -0.71}, "in_equilibrium_with": ["H₂ gas at 1000 K and 1 bar"]}}, "ground_state": {"method": "r²SCAN", "program": "our DFT code", "energy_above_hull_meV_per_atom": 0, "magnetic_order": "none"}, "notes_on_the_results": {"notes": ["Aligned by the mean electrostatic potential, HSE06's valence-band top lies 0.69 eV below r²SCAN's, and its conduction-band bottom 0.38 eV above r²SCAN's, whose gap is 4.26 eV with the supercell's settings. Unless it is said below, a deep level stays put while those edges move, so its depth changes by that edge's shift.", "The formation energies and levels are from single points in our DFT code with r²SCAN, at the same k-point, on the structures that VASP relaxed: the perfect cell's and the defect's at charges of +1, 0 and −1. The elements' energies are our DFT code's too, as the chemical potentials are. The structures, the spins and the orbitals that decide which states count are VASP's. So are r²SCAN's own gap and band edges above.", "The level (+1/−1) takes more than one electron at once (negative U), and there the charge 0 lies 1.60 eV higher.", "At a charge of +1, it has 1 O at 0.99 Å. At a charge of −1, it has 4 La at 2.40 Å and 6 O at 2.54 to 2.82 Å.", "Much of the conduction-band bottom lies on La, whose 4f levels r²SCAN misplaces, so the defect's levels are less sure than usual. Not every starting structure settled in the search for a distortion that traps an electron at a charge of +1, so a lower state at a charge of 0 may have been missed.", "These further numbers aren't settled. At a charge of 0 the search for a trapped electron found one that is bound by 0.08 eV, but its atoms hadn't come to rest. The distortion that traps the electron costs 0.67 eV, so that its light would peak at 4.59 eV.", "With the Fermi level at the valence-band top, the formation energy is 2.91 eV at a charge of 0. By these runs that charge is never stable.", "H₂ is taken as no richer than at 1000 K and 1 bar, and all else is at 0 K. Steam and hydrogen's other gaseous compounds are counted only as solids at 0 K, so in a crystal that hydrogen reduces easily the true formation energy is higher. With the Fermi level less than 1.85 eV above the valence-band top, or less than 0.86 eV below the conduction-band bottom, its energy is below zero, so it would form until it had pushed the Fermi level back."]}, "run_times": {"this_property": ["Our DFT code, r²SCAN single point (48 atoms, 16 k-points): 43 s on 4 vCPUs (Intel Xeon).", "Our DFT code, r²SCAN single point, 4 runs (1 k-point): from 85 s (192 atoms) to 14 min (193 atoms, spin-polarised) on 16 vCPUs (Intel Xeon), summing to 23 min.", "Our DFT code, HSE06 single point with band energies (48 atoms, 16 k-points, bands at 2 k-points): 7.2 min on 32 vCPUs (Intel Xeon).", "Our DFT code, r²SCAN single point with band energies (48 atoms, 36 k-points, bands at 4 k-points): 24 s on 16 vCPUs (Intel Xeon).", "Our DFT code, r²SCAN DFPT Γ-point phonons, permittivity and Born charges with their ground state (48 atoms, 16 k-points, 16-point k-mesh for the field's response in a reduced basis): 25 min on 16 vCPUs (AMD EPYC).", "pydefect, finite-size charge corrections, 14 runs: 2 to 6 s each on 4 vCPUs (AMD EPYC), summing to 46 s.", "Its runs, timed or not, include those on the perfect crystal, and any on an element, but not those behind its hull of competing phases."]}}